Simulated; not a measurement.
{"formula": "FePt8Cu2", "space_group": "C2/m", "property": "Bader charges", "method": {"name": "r²SCAN, with Bader's analysis of the density", "program": "our DFT code", "known_error": "In our tests on over 100 crystals, our DFT code's and VASP's mean charges of an element differed by 0.01 e in the median, and by about 0.3 e at most, in perchlorates, where our DFT code's match a calculation with all the electrons."}, "notes": ["A Bader charge is not an oxidation state: in a salt it's usually smaller, and in an alloy it also counts how the atoms share the space.", "Our own script averages the atoms' charges, and gives any maximum of the density on a bond between two like atoms of a non-metal or metalloid to those atoms.", "Electrons between the atoms, as in an electride, count as an atom's unless the density has a maximum there.", "The values leave out spin–orbit coupling.", "The remaining notes are on the crystal's structure and ground state.", "r²SCAN puts the magnetic metals Cr, Fe and Co too low in energy beside many of their compounds, so one that has been made can seem unstable, most of all where that element is among its competing phases.", "r²SCAN can give a metal moments that are too large, or that the real one lacks, and can choose the wrong order."], "structure": {"cell": {"a": 13.874, "b": 3.896, "c": 6.122, "beta": 105.86}, "sites": [["Fe", "2a", 0, 0, 0], ["Pt", "4i", 0.095, 0, 0.4473], ["Pt", "4i", 0.181, 0, 0.9152], ["Pt", "4i", 0.3631, 0, 0.815], ["Pt", "4i", 0.453, 0, 0.2728], ["Cu", "4i", 0.2736, 0, 0.3664]], "relaxed_in": "r²SCAN", "starting_structure": "a calculated one from the Alexandria database"}, "values": {"mean_charges_e": {"Fe": 1.04, "Pt": -0.24, "Cu": 0.42}, "mean_basin_volumes_Å3": {"Fe": 9.4, "Pt": 16.1, "Cu": 10.3}}, "ground_state": {"method": "r²SCAN", "program": "our DFT code", "energy_above_hull_meV_per_atom": 35, "magnetic_order": "antiferromagnetic"}, "run_times": {"this_property": ["Our DFT code, r²SCAN single point with Bader charges (22 atoms, 320 k-points, spin-polarised): 1.9 min on 16 vCPUs (AMD EPYC)."]}}